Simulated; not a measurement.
{"formula": "Ti6TaFe5", "space_group": "Immm", "property": "Bader charges", "method": {"name": "r²SCAN, with Bader's analysis of the density", "program": "our DFT code", "known_error": "In our tests on over 100 crystals, our DFT code's and VASP's mean charges of an element differed by 0.01 e in the median, and by about 0.3 e at most, in perchlorates, where our DFT code's match a calculation with all the electrons."}, "notes": ["Sites are numbered by element in the order of the structure's list, and are given only where an element's atoms differ by 0.05 e or more.", "A Bader charge is not an oxidation state: in a salt it's usually smaller, and in an alloy it also counts how the atoms share the space.", "Our own script averages the atoms' charges, and gives any maximum of the density on a bond between two like atoms of a non-metal or metalloid to those atoms.", "Electrons between the atoms, as in an electride, count as an atom's unless the density has a maximum there.", "The values leave out spin–orbit coupling.", "The remaining notes are on the crystal's structure and ground state.", "r²SCAN puts the magnetic metals Cr, Fe and Co too low in energy beside many of their compounds, so one that has been made can seem unstable, most of all where that element is among its competing phases.", "r²SCAN can give a metal moments that are too large, or that the real one lacks, and can choose the wrong order."], "structure": {"cell": {"a": 4.293, "b": 6.16, "c": 12.902}, "sites": [["Ti", "4g", 0, 0.2658, 0], ["Ti", "8l", 0, 0.2429, 0.3286], ["Ta", "2b", 0, 0.5, 0.5], ["Fe", "2c", 0.5, 0.5, 0], ["Fe", "4i", 0, 0, 0.1629], ["Fe", "4j", 0.5, 0, 0.3305]], "relaxed_in": "r²SCAN", "starting_structure": "a guess, made by putting other elements into a known structure and scaling its cell"}, "values": {"mean_charges_e": {"Ti": 1.13, "Ta": -0.74, "Fe": -1.21}, "charges_of_unlike_sites_e": {"Fe1": -1.21, "Fe2": -1.16, "Fe3": -1.25}, "mean_basin_volumes_Å3": {"Ti": 10.5, "Ta": 20.6, "Fe": 17.4}}, "ground_state": {"method": "r²SCAN", "program": "our DFT code", "energy_above_hull_meV_per_atom": 118, "magnetic_order": "ferrimagnetic"}, "run_times": {"this_property": ["Our DFT code, r²SCAN single point with Bader charges (12 atoms, 540 k-points, spin-polarised): 44 s on 16 vCPUs (AMD EPYC)."]}}